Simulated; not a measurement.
{"formula": "Cd3V2O8", "space_group": "Cmce", "property": "relaxed structure and formation energy", "method": {"name": "r²SCAN", "program": "dft", "known_error": "On oxides and halides in our tests, it missed measured formation enthalpies by 0.07 eV per atom and volumes by 1% on average. Its competing phases and elements may have used any of our builds. Put on one zero, their energies agreed within 0.13 meV per atom in nine of ten, but about one magnetic run in fifty ended in another state."}, "notes": ["A learned potential took the relaxation's first steps, and DFT finished it. No distortion of lower symmetry was looked for, except any that an order of spins or orbitals brings, so the crystal may be unstable against one.", "The hull is built from a list of measured and predicted phases of these elements, in the same method. Most of those were relaxed by a learned potential and then loosely by DFT, which in a few left the potential's cell as it was.", "In our tests the cohesive energies of 22 transition metals missed by 0.4 eV per atom on average, and a compound carries its elements' errors in proportion.", "A label such as Cd1 counts that element's sites, in the structure's order.", "The formation energy is relative to hcp Cd, bcc V and O₂ molecules.", "In our tests on thirteen oxides of pentavalent V, the gap in r²SCAN was from 13% narrower than the measured one to 30% wider, and more often wider."], "structure": {"cell": {"a": 6.55, "b": 12.08, "c": 8.766}, "sites": [["Cd", "4a", 0, 0, 0], ["Cd", "8e", 0.25, 0.1406, 0.25], ["V", "8f", 0, 0.1175, 0.6203], ["O", "8f", 0, 0.0012, 0.7461], ["O", "8f", 0, 0.238, 0.7239], ["O", "16g", 0.2127, 0.1168, 0.5099]], "relaxed_in": "r²SCAN", "before_relaxation": {"source": "a calculated one from the Alexandria database", "space_group": "Cmce", "cell": {"a": 6.679, "b": 12.293, "c": 8.919}, "sites": [["Cd", "4a", 0, 0, 0], ["Cd", "8e", 0.25, 0.1406, 0.25], ["V", "8f", 0, 0.1174, 0.6198], ["O", "8f", 0, 0.0015, 0.7473], ["O", "8f", 0, 0.2394, 0.7214], ["O", "16g", 0.2123, 0.1162, 0.5089]]}}, "values": {"formation_energy_eV_per_atom": -2.032, "energy_above_hull_meV_per_atom": 1, "cohesive_energy_eV_per_atom": 4.75, "band_gap_eV": 3.15, "gap_is_direct": false, "least_direct_gap_eV": 3.33, "density_g_per_cm3": 5.43, "volume_Å3_per_atom": 13.34, "magnetic_order": "none", "dimensions_of_bonding": 3, "is_polar": false, "nearest_neighbours_Å": {"V–O": 1.7, "Cd–O": 2.21}, "neighbours": {"Cd1": "6 O (2 at 2.23 and 4 at 2.35 Å) [CdO₆ octahedron, angles 74 to 106°]", "Cd2": "6 O (2 at 2.21, 2 at 2.31 and 2 at 2.37 Å) [CdO₆ octahedron, angles 80 to 97°]", "V": "4 O (2 at 1.70, 1 at 1.72 and 1 at 1.79 Å) [VO₄ tetrahedron]", "O1": "1 V at 1.79 Å and 3 Cd (1 at 2.23 and 2 at 2.37 Å)", "O2": "1 V at 1.72 Å and 2 Cd at 2.21 Å", "O3": "1 V at 1.70 Å and 2 Cd at 2.31 and 2.35 Å"}, "shortest_distances_of_other_pairs_Å": {"Cd–Cd": 3.22, "Cd–V": 3.54, "V–V": 3.54}, "lowest_mixture_of_other_formulas": [{"formula": "Cd2V2O7", "space_group": "C2/m", "share_of_atoms": 0.508, "formation_energy_eV_per_atom": -2.172, "structure_is_from": "the Materials Project"}, {"formula": "Cd9V4O19", "space_group": "P1", "share_of_atoms": 0.492, "formation_energy_eV_per_atom": -1.888, "structure_is_from": "the Materials Project"}], "energy_above_that_mixture_meV_per_atom": 1}, "notes_on_the_results": {"notes": ["Through its 6 O, each Cd shares edges with 4 Cd, and corners with 6 V. Through its 4 O, V shares corners with 9 Cd.", "Another structure of this formula, one from the Materials Project in space group Pmc2_1, lies 19 meV per atom above the crystal.", "No moments survive from a start with parallel spins.", "The band gap is indirect, from the zone-boundary point k = (0, 1, 0) to a point near k = (0.37, 0, 0). The least direct gap lies at a point near k = (0, 0.67, 0). Here k is in the reciprocal axes of the conventional cell."]}, "run_times": {"relaxation_and_ground_state": ["The learned potential PET-OMat, first guess at the structure, which DFT may not use (26 atoms): 16 s on 4 vCPUs (AMD EPYC).", "r²SCAN single point (26 atoms, 32 k-points, spin-polarised): 35 s on 4 vCPUs (Intel Xeon).", "r²SCAN single point (26 atoms, 144 k-points): 14 s on 16 vCPUs (Intel Xeon).", "r²SCAN relaxation (26 atoms, 32 k-points, 6 steps): 12 s on 16 vCPUs (Intel Xeon).", "r²SCAN single point with band energies, 2 runs (26 atoms, 36 k-points): 12 s (bands at 18 k-points) and 16 s (bands at 49 k-points) on 16 vCPUs (Intel Xeon).", "r²SCAN single point with band energies (26 atoms, 36 k-points, bands at 7 k-points): 18 s on 4 vCPUs (Intel Xeon).", "Together these used 19 vCPU-minutes."]}}